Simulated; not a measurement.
{"formula": "PtSnTe4", "space_group": "P2/m", "property": "optical response and colour of a metal", "method": {"name": "r²SCAN+rVV10", "program": "dft", "known_error": "In our tests on 21 metals, its reflectance near 633 nm missed the measured one by 4 percentage points in the median, but by 19 to 28 in copper, TiN and AuAl₂, and in an earlier test by 38 in VN."}, "notes": ["The spectrum is that of independent particles, without local fields or spin–orbit coupling. The free electrons' damping isn't calculated, but taken as 0.1 eV. The transitions between bands are smeared by 0.1 eV, and their lifetimes, which would smooth peaks and dips, are left out.", "A reflectance is a flat surface's at normal incidence, and the colour is that of its mirror reflection in daylight. They and ε are means over polarisations. The film is free-standing and has that mean ε, and the sunlight is AM1.5G. The sphere is far smaller than the wavelength, and a value for a range is a mean over photon energy.", "Local fields would change ε most for light polarised perpendicular to its layers.", "The lowest plasmon is taken as the first energy at which ε₁ rises through zero with an ε₂ under 2, or under 5 if that zero is sharp. The strongest peak of energy loss can lie far higher. Over 8 eV ε₁ often grazes zero, so the plasmon can be many eV wide, and another zero could have counted. Its energy hasn't been tested against measurement."], "structure": {"cell": {"a": 5.828, "b": 4.107, "c": 7.093, "beta": 91.1}, "sites": [["Pt", "1a", 0, 0, 0], ["Sn", "1f", 0, 0.5, 0.5], ["Te", "2m", 0.2809, 0, 0.3141], ["Te", "2n", 0.2493, 0.5, 0.8601]], "relaxed_in": "r²SCAN+rVV10", "starting_structure": "a calculated one from the Alexandria database"}, "values": {"unscreened_plasma_energy_of_free_electrons_eV": 2.39, "least_unscreened_plasma_energy_over_polarisations_eV": 2.12, "polarisation_of_plasmon_and_onset": "in the direction in which the crystal conducts best", "lowest_plasmon_eV": 17.6, "interband_onset_eV": null, "reflectance_percent": {"450 nm": 55, "550 nm": 61, "633 nm": 60, "650 nm": 60}, "permittivity_at_633_nm": {"ε1": 0.86, "ε2": 30}, "interband_ε2": {"0.5 eV": 12, "0.75 eV": 22, "1 eV": 39, "1.25 eV": 31, "1.5 eV": 34, "2 eV": 30, "3 eV": 11, "5 eV": 7.4}, "colour_CIELAB": {"L*": 82, "a*": -2, "b*": 5, "C*": 6}, "sunlight_absorbed_by_an_opaque_piece_percent": 43, "daylight_through_a_10_nm_film_percent": 18, "width_of_hyperbolic_range_eV": 0.0, "absorption_of_a_small_sphere_in_water_um2_per_um3": {"400 to 700 nm": 16, "700 to 1350 nm": 3.2}, "mean_interband_ε2_from_800_to_2500_nm": 29}, "ground_state": {"method": "r²SCAN+rVV10", "program": "dft", "energy_above_hull_meV_per_atom": 21, "magnetic_order": "none"}, "notes_on_the_results": {"notes": ["The free electrons' plasma energy is 2.39 eV (2.7 nearly perpendicular to the bc plane, 2.3 along b and 2.1 at 4° from c). The plasmon is given for light polarised in the direction in which the crystal conducts best. That polarisation's ε₁ first rises through zero at 0.37 eV, but with an ε₂ of 21 that is too damped to count as a plasmon. The lowest zero that is sharp, or has little loss, is the plasmon at 17.60 eV.", "Up to 8 eV, the mean ε₂ of the transitions between bands has a local peak of 38 at 1.0 eV. For light polarised in the direction in which the crystal conducts best, the ε₂ of the transitions between bands is already over 1 at 0.3 eV, the lowest energy that is looked at, so no onset is given. A clear window, in which it stays under 1 just above the plasmon, is looked for only where the plasmon lies under 5 eV.", "At 633 nm, by axis, ε is −7.2 + 31i at 34° from a, 3.7 + 27i along b and 6.1 + 33i at 33° from c. Depending on the polarisation, the reflectance runs from 56 to 65%, a contrast of 9 points.", "The absorption of a small sphere of it in water has no strong, clear peak between 0.5 and 5 eV, but rises to 72 μm² per μm³ by 5 eV. The sphere's plasmon needs ε₁ near −3.5 and a small ε₂.", "From 3.08 eV to 4.28 eV, ε₁ is negative for one polarisation and positive for another, and that is the widest of several such stretches. But to count as hyperbolic it has to be larger in size than ε₂ in both, and no such range is 0.05 eV wide. Within that stretch it comes nearest at 3.60 eV, where ε is −1.7 + 9.9i at 42° from c and 1.6 + 10i along b."]}, "run_times": {"this_property": ["r²SCAN+rVV10 single point with independent-particle optics (6 atoms, 336 k-points, 84-point k-mesh for the optics, 101 bands, k·p interpolation between the k-points): 44 s on 4 vCPUs (AMD EPYC)."]}}